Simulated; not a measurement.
{"formula": "Sr3Ti2O7", "space_group": "I4/mmm", "property": "relaxed structure and ground state", "method": {"name": "optB86b-vdW", "program": "VASP 6.6.1", "in_general": "The crystal is relaxed with density functional theory in VASP, a plane-wave PAW code, using optB86b-vdW, a nonlocal van der Waals functional, with spin. DFT starts from a learned potential's guess (PET-MAD or PET-OMat) where that lies near the starting structure, and from the starting structure too where the guess goes far. A few collinear magnetic orders are tried wherever a moment survives, and the relaxation keeps the starting symmetry unless such an order lowers it. All this is at 0 K, for perfectly ordered crystals, without zero-point energy, spin–orbit coupling or a Hubbard U. VASP gives the energies, forces and stresses, and our own optimiser moves the atoms and the cell, with the stress corrected for the finite cutoff."}, "structure": {"cell": {"a": 3.903, "c": 20.345}, "sites": [["Sr", "2a", 0, 0, 0], ["Sr", "4e", 0, 0, 0.1843], ["Ti", "4e", 0, 0, 0.4023], ["O", "2b", 0, 0, 0.5], ["O", "4e", 0, 0, 0.306], ["O", "8g", 0, 0.5, 0.0961]], "relaxed_in": "optB86b-vdW", "starting_structure": "a measured one from the Crystallography Open Database", "before_relaxation": {"space_group": "I4/mmm", "cell": {"a": 3.899, "c": 20.4}, "sites": [["Sr", "2a", 0, 0, 0], ["Sr", "4e", 0, 0, 0.185], ["Ti", "4e", 0, 0, 0.405], ["O", "2b", 0, 0, 0.5], ["O", "4e", 0, 0, 0.31], ["O", "8g", 0, 0.5, 0.095]]}}, "values": {"volume_Å3_per_atom": 12.91, "density_g_per_cm3": 5.04, "formation_energy_eV_per_atom": -3.34, "band_gap_eV": 1.94, "least_direct_gap_eV": 2.2, "magnetic_order": "none"}, "measured": ["Measured at an unlisted temperature: a = 3.899 Å and c = 20.400 Å (Roczniki Chemii 33, 239, 1959; COD 1530317). The relaxed volume is 0.1% smaller. In the measured cell, the relaxed fractional coordinates put every atom within 0.09 Å of its measured place."], "notes_on_the_results": {"notes": ["Relaxed Sr₃Ti₂O₇: space group I4/mmm, 12 atoms in the primitive cell, 12.91 Å³ per atom, 5.04 g/cm³", "Neighbours: Sr1 has 12 O at 2.76 Å [SrO₁₂ cuboctahedron]. Sr2 has 9 O (1 at 2.48, 4 at 2.65 and 4 at 2.77 Å). Ti has 6 O (4 at 1.95, 1 at 1.96 and 1 at 1.99 Å) [TiO₆ octahedron]. O1 has 2 Ti at 1.99 Å (180° apart) and 4 Sr at 2.76 Å. O2 has 1 Ti at 1.96 Å and 5 Sr (1 at 2.48 and 4 at 2.77 Å). O3 has 2 Ti at 1.95 Å (178° apart) and 4 Sr (2 at 2.65 and 2 at 2.76 Å). The shortest Sr–Ti distance is 3.28 Å, Sr–Sr 3.75 Å and Ti–Ti 3.90 Å.", "Formation energy: −3.340 eV per atom, from fcc Sr (space group Fm-3m), ω-Ti (space group P6/mmm; optB86b-vdW puts this form 11 meV per atom lower than hcp Ti) and O₂ molecules.", "Magnetism: no moments survive from a start with parallel spins.", "Band gap (optB86b-vdW): 1.94 eV, indirect, from the zone-boundary point k = (0.5, 0.5, 0) to Γ. The least direct gap is 2.20 eV, at Γ. Here k is in the reciprocal axes of the conventional cell."]}, "run_times": {"this_calculation": ["VASP, optB86b-vdW single point, 2 runs (12 atoms): 42 s (49 k-points, spin-polarised, light settings) and 2.0 min (128 k-points) on 16 vCPUs (AMD EPYC).", "The learned potential PET-OMat, finite-difference Hessian to precondition DFT's relaxation (12 atoms): 11 s on 4 vCPUs (AMD EPYC).", "VASP, optB86b-vdW relaxation (12 atoms, 49 k-points, 3 steps): 1.9 min on 16 vCPUs (AMD EPYC).", "VASP, optB86b-vdW single point with band energies (12 atoms, 64 k-points, bands at 76 k-points): 1.7 min on 16 vCPUs (Intel Xeon).", "Together these used 1.7 vCPU-hours."]}}